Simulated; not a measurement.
{"formula": "C4H12CaO10", "space_group": "P-1", "property": "point defect", "of": {"defect": "Cl on O's site", "site": ["O", "2i", 0.2978, 0.1417, 0.4013]}, "method": {"name": "DD-RSH-CAM supercell at one k-point, with the atoms held where r²SCAN+rVV10 left them after a search in PBEsol, and corrected for its size", "program": "VASP 6.6.1, with our DFT code for the band gap and the permittivities, and pydefect 0.10.1 for the correction", "known_error": "Seventeen donors' levels were 0.19 eV from measured ones on average, but the six deeper than 0.1 eV were 0.4 off and the worst 1.7."}, "notes": ["Only the nearest neighbours are listed, so longer bonds may be left out.", "In our tests on nine oxides of Zn, Cd or main-group metals, DD-RSH-CAM's gap was always wider than the measured one, by 0.7 eV on average. So this gap may be too wide, and levels may lie nearer one edge or both than is given.", "The remaining notes are on the crystal's structure and ground state.", "The gap in r²SCAN+rVV10 is typically 20 to 30% too narrow, by our tests."], "caution": "Some of these results are doubtful; see the notes after them.", "structure": {"cell": {"a": 6.097, "b": 8.205, "c": 10.229, "alpha": 94.67, "beta": 105.09, "gamma": 108.43}, "sites": [["Ca", "2i", 0.1491, 0.3026, 0.2263], ["H", "2i", 0.0217, 0.2542, 0.7937], ["H", "2i", 0.1827, 0.5112, 0.9313], ["H", "2i", 0.1804, 0.9419, 0.045], ["H", "2i", 0.2122, 0.8629, 0.6338], ["H", "2i", 0.2542, 0.7834, 0.0328], ["H", "2i", 0.2306, 0.0195, 0.4097], ["H", "2i", 0.2825, 1.008, 0.7668], ["H", "2i", 0.2636, 0.2613, 0.6283], ["H", "2i", 0.3315, 0.5265, 0.5684], ["H", "2i", 0.3881, 0.1937, 0.0352], ["H", "2i", 0.4726, 0.1715, 0.4435], ["H", "2i", 0.5122, 0.1589, 0.178], ["C", "2i", 0.0778, 0.369, 0.746], ["C", "2i", 0.1222, 0.6522, 0.3856], ["C", "2i", 0.3108, 0.3745, 0.7087], ["C", "2i", 0.488, 0.3566, 0.837], ["O", "2i", 0.1113, 0.8168, 0.004], ["O", "2i", 0.1185, 0.5232, 0.8348], ["O", "2i", 0.1834, 0.5222, 0.4091], ["O", "2i", 0.2168, 0.8818, 0.7303], ["O", "2i", 0.2129, 0.7997, 0.4636], ["O", "2i", 0.2978, 0.1417, 0.4013], ["O", "2i", 0.3272, 0.5137, 0.1003], ["O", "2i", 0.3541, 0.152, 0.1175], ["O", "2i", 0.416, 0.5319, 0.6668], ["O", "2i", 0.4336, 0.2099, 0.8752]], "relaxed_in": "r²SCAN+rVV10", "starting_structure": "a measured one from the Crystallography Open Database"}, "values": {"host_band_gap_eV": 9.27, "stable_charges": [1, -1], "transition_levels": [{"charges": "+1/-1", "above_valence_band_eV": 5.36, "below_conduction_band_eV": 3.91}]}, "ground_state": {"method": "r²SCAN+rVV10", "program": "our DFT code", "energy_above_hull_meV_per_atom": 71, "magnetic_order": "none"}, "notes_on_the_results": {"notes": ["Charges from +1 to −1 were calculated, in a supercell of 108 atoms whose images lie 8.5 Å apart. There, at one mean-value k-point, away from Γ, VASP relaxed 14 defect structures with PBEsol, and then, with r²SCAN+rVV10, the best at each charge that the defect held. A relaxation stops, often at its first step in the second functional, once it is predicted to gain under 4 meV more in the first or 8 meV in the second, and that gain is counted. One that runs out of steps may have up to 50 meV left. The size correction (after Kumagai and Oba) uses a static permittivity of 4.1 to 4.8 by axis. Of two sites it is on the one that is lowest at a charge of +1, by 1.69 eV in PBEsol. Its other charges were started only there, and on another site its levels may differ. Of the ten sites that O has, only three were calculated.", "VASP then ran DD-RSH-CAM on three of the defect's structures and on the perfect cell, with the atoms held. Those are the states that were stable in r²SCAN or might become so, and the hybrid hasn't tested any other charge. The valence-band top is the perfect cell's highest level, moved by r²SCAN's step from its k-point to the true top, and the gap of 9.3 eV is DD-RSH-CAM's by our DFT code. DD-RSH-CAM's share of exact exchange falls from 100% at short range to 41% at long range, which is the inverse of the crystal's electronic permittivity, and is half way between at 0.3 Å.", "As the Fermi level rises through the gap, the defect's charge goes from +1 to −1. (+1/−1) lies 5.36 eV above the valence-band top and 3.91 eV below the conduction-band bottom. It takes more than one electron at once (negative U), and there the charge 0 lies 1.38 eV higher.", "Counting from the valence-band top, the study from r²SCAN+rVV10's energies, in HSE06's gap of 6.1 eV, has (+1/−1) at 3.16 eV. That puts (+1/−1) 2.97 eV below HSE06's conduction-band bottom.", "At a charge of +1, it has 2 H at 1.85 to 1.89 Å, where O had 2 H at 0.98 Å, and lies 0.3 Å off the site, and one H atom has moved 1.2 Å away from the defect's site. At a charge of −1, it has 3 H at 2.28 to 2.71 Å and 1 Ca at 2.70 Å, where O had 2 H at 0.98 Å and 1 Ca at 2.46 Å (of which 1 H is now 3.13 Å away), and lies 0.5 Å off the site, and 2 H atoms have moved 2.1 to 2.4 Å off their sites.", "At a charge of +1, DD-RSH-CAM leaves a force of 1.9 eV/Å, net of any in the perfect cell, on an atom, so that state might gain up to some tenths of an eV by relaxing.", "It didn't settle on every site, so a lower one may have been missed.", "The remaining notes are on the crystal's structure and ground state.", "Its volume ends 5% smaller than in the measured structure from which it began. The calculation leaves out thermal and zero-point expansion."]}, "run_times": {"this_property": ["Our DFT code, r²SCAN DFPT permittivity and Born charges with their ground state (54 atoms, 24 k-points, further k-points of its own for the field's response): 29 s on 16 vCPUs (Intel Xeon).", "Our DFT code, RPA@r²SCAN dielectric matrix at one q-point with its ground state (54 atoms, 2 k-points, 1,924 empty bands, 150 eV screening cutoff): 80 s on 16 vCPUs (AMD EPYC).", "Our DFT code, DD-RSH-CAM single point (54 atoms, 12 k-points): 2.2 min on 16 vCPUs (Intel Xeon).", "Our DFT code, DD-RSH-CAM's screened stand-in single point with band energies (54 atoms, 12 k-points, bands at 2 k-points): 2.2 min on 16 vCPUs (AMD EPYC).", "Our DFT code, r²SCAN single point, 2 runs (54 atoms): 11 s (24 k-points) and 20 s (90 k-points) on 16 vCPUs (AMD EPYC).", "Our DFT code, r²SCAN single point with band energies, 3 runs (54 atoms, 24 k-points): from 12 s (bands at 15 k-points) to 31 s (bands at 114 k-points) on 16 vCPUs (AMD EPYC), summing to 57 s.", "Our DFT code, HSE06 single point with band energies (54 atoms, 12 k-points, bands at 2 k-points): 2.6 min on 16 vCPUs (AMD EPYC).", "Our DFT code, r²SCAN single point with band energies (54 atoms, 60 k-points, bands at 4 k-points): 13 s on 16 vCPUs (AMD EPYC).", "Our DFT code, r²SCAN DFPT Γ-point phonons, permittivity and Born charges with their ground state (54 atoms, 24 k-points, further k-points of its own for the field's response): 2.2 min on 16 vCPUs (AMD EPYC).", "pydefect, finite-size charge corrections, 18 runs: 2 to 4 s each on 4 vCPUs, summing to 46 s.", "Its runs, timed or not, include those on the perfect crystal, and the semilocal search for the defect's structures."]}}